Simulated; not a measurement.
{"formula": "SnVO4", "space_group": "I4_1md", "property": "shifts of the vibrations at Γ with pressure", "method": {"name": "harmonic modes at Γ, from force constants by displacements in r²SCAN+U, in cells with 2% less and more volume, with the shape and atoms relaxed, in the same magnetic order", "program": "The DFT code, with our own scripts for the modes and their slopes", "known_error": "We haven't tested a magnet's slopes against measurement, but in 14 insulators without moments, half of 62 measured slopes, all under 10 cm⁻¹ per GPa, were met within 0.4."}, "notes": ["A Grüneisen parameter is −d ln ν/d ln V, and a slope is that times the frequency over the bulk modulus, both at zero pressure and 0 K.", "In our tests, two codes' Grüneisen parameters differed by up to 0.15 for lines above 170 cm⁻¹, and mostly by up to 0.4 for those from 90 to 150, and none under 90 was compared. For a line near 90 cm⁻¹ that pressure softens fast, they were −5.9 and −4.4.", "Polar modes are taken at their transverse frequencies.", "The magnetic order lowers the symmetry, and so splits some lines. Their means are given.", "The values leave out spin–orbit coupling.", "The remaining notes are on the crystal's structure and ground state.", "r²SCAN+U can choose the wrong magnetic order, or give one to a crystal that really has none.", "A U can give moments to a compound with one d electron that really has none, as it does the metal SrVO₃, and VO₂, whose ions really pair."], "structure": {"cell": {"a": 6.512, "c": 6.205}, "sites": [["Sn", "4a", 0, 0, 0], ["V", "4a", 0, 0, 0.4978], ["O", "8b", 0, 0.1907, 0.2625], ["O", "8b", 0, 0.2027, 0.742]], "relaxed_in": "r²SCAN+U (U = 1 eV on V)", "starting_structure": "a calculated one from the Alexandria database"}, "values": {"highest_mode_slope_cm-1_per_GPa": 5.7, "highest_mode_gruneisen_parameter": 1.6, "least_gruneisen_parameter_of_modes_from_50_cm-1": null, "modes": [{"frequency_cm-1": 94, "symmetry": "E", "allowed_in": "Raman and infrared", "gruneisen_parameter": null, "slope_cm-1_per_GPa": null, "kinetic_energy_and_motion": "O 67%, V 27%; stretches V–O"}, {"frequency_cm-1": 143, "symmetry": "B2", "allowed_in": "Raman", "gruneisen_parameter": -4.9, "slope_cm-1_per_GPa": -3.2, "kinetic_energy_and_motion": "O 100%"}, {"frequency_cm-1": 147, "symmetry": "E", "allowed_in": "Raman and infrared", "gruneisen_parameter": null, "slope_cm-1_per_GPa": null, "kinetic_energy_and_motion": "Sn 46%, V 40%"}, {"frequency_cm-1": 149, "symmetry": "B1", "allowed_in": "Raman", "gruneisen_parameter": 0.4, "slope_cm-1_per_GPa": 0.3, "kinetic_energy_and_motion": "Sn 69%, V 23%"}, {"frequency_cm-1": 235, "symmetry": "E", "allowed_in": "Raman and infrared", "gruneisen_parameter": 1.28, "slope_cm-1_per_GPa": 1.4, "kinetic_energy_and_motion": "Sn 55%, V 29%, O 16%"}, {"frequency_cm-1": 260, "symmetry": "E", "allowed_in": "Raman and infrared", "gruneisen_parameter": -0.15, "slope_cm-1_per_GPa": -0.2, "kinetic_energy_and_motion": "O 83%, Sn 15%"}, {"frequency_cm-1": 279, "symmetry": "A1", "allowed_in": "Raman and infrared", "gruneisen_parameter": null, "slope_cm-1_per_GPa": null, "kinetic_energy_and_motion": "O 86%; stretches V–O"}, {"frequency_cm-1": 280, "symmetry": "B2", "allowed_in": "Raman", "gruneisen_parameter": -0.39, "slope_cm-1_per_GPa": -0.5, "kinetic_energy_and_motion": "O 100%"}, {"frequency_cm-1": 283, "symmetry": "A2", "allowed_in": "neither Raman nor infrared", "gruneisen_parameter": -0.4, "slope_cm-1_per_GPa": -0.5, "kinetic_energy_and_motion": "O 100%"}, {"frequency_cm-1": 359, "symmetry": "E", "allowed_in": "Raman and infrared", "gruneisen_parameter": 1.37, "slope_cm-1_per_GPa": 2.2, "kinetic_energy_and_motion": "V 68%, O 16%, Sn 16%"}, {"frequency_cm-1": 370, "symmetry": "A1", "allowed_in": "Raman and infrared", "gruneisen_parameter": 0.95, "slope_cm-1_per_GPa": 1.6, "kinetic_energy_and_motion": "V 49%, Sn 41%"}, {"frequency_cm-1": 384, "symmetry": "B1", "allowed_in": "Raman", "gruneisen_parameter": 0.83, "slope_cm-1_per_GPa": 1.4, "kinetic_energy_and_motion": "V 73%, Sn 26%"}, {"frequency_cm-1": 422, "symmetry": "A2", "allowed_in": "neither Raman nor infrared", "gruneisen_parameter": 0.48, "slope_cm-1_per_GPa": 0.9, "kinetic_energy_and_motion": "O 100%"}, {"frequency_cm-1": 431, "symmetry": "E", "allowed_in": "Raman and infrared", "gruneisen_parameter": 1.45, "slope_cm-1_per_GPa": 2.8, "kinetic_energy_and_motion": "O 90%; stretches V–O"}, {"frequency_cm-1": 454, "symmetry": "B1", "allowed_in": "Raman", "gruneisen_parameter": 1.69, "slope_cm-1_per_GPa": 3.4, "kinetic_energy_and_motion": "O 99%; stretches V–O and Sn–O"}, {"frequency_cm-1": 483, "symmetry": "E", "allowed_in": "Raman and infrared", "gruneisen_parameter": 1.39, "slope_cm-1_per_GPa": 3.0, "kinetic_energy_and_motion": "O 96%; stretches Sn–O"}, {"frequency_cm-1": 489, "symmetry": "A1", "allowed_in": "Raman and infrared", "gruneisen_parameter": 1.4, "slope_cm-1_per_GPa": 3.1, "kinetic_energy_and_motion": "O 79%, V 20%; stretches V–O"}, {"frequency_cm-1": 518, "symmetry": "B1", "allowed_in": "Raman", "gruneisen_parameter": 1.49, "slope_cm-1_per_GPa": 3.5, "kinetic_energy_and_motion": "O 95%; stretches V–O and Sn–O"}, {"frequency_cm-1": 543, "symmetry": "E", "allowed_in": "Raman and infrared", "gruneisen_parameter": 1.34, "slope_cm-1_per_GPa": 3.2, "kinetic_energy_and_motion": "O 98%; stretches Sn–O and V–O"}, {"frequency_cm-1": 598, "symmetry": "A1", "allowed_in": "Raman and infrared", "gruneisen_parameter": 1.52, "slope_cm-1_per_GPa": 4.1, "kinetic_energy_and_motion": "O 99%; stretches Sn–O"}, {"frequency_cm-1": 653, "symmetry": "E", "allowed_in": "Raman and infrared", "gruneisen_parameter": 2.02, "slope_cm-1_per_GPa": 5.9, "kinetic_energy_and_motion": "O 92%; stretches Sn–O"}, {"frequency_cm-1": 706, "symmetry": "B1", "allowed_in": "Raman", "gruneisen_parameter": 1.54, "slope_cm-1_per_GPa": 4.9, "kinetic_energy_and_motion": "O 97%; stretches Sn–O and V–O"}, {"frequency_cm-1": 735, "symmetry": "A1", "allowed_in": "Raman and infrared", "gruneisen_parameter": 1.63, "slope_cm-1_per_GPa": 5.4, "kinetic_energy_and_motion": "O 99%; stretches Sn–O"}, {"frequency_cm-1": 796, "symmetry": "B1", "allowed_in": "Raman", "gruneisen_parameter": 1.6, "slope_cm-1_per_GPa": 5.7, "kinetic_energy_and_motion": "O 100%; stretches Sn–O"}], "bulk_modulus_GPa": 223, "percent_change_of_axes_for_1_percent_of_volume": {"a": 0.39, "c": 0.21}}, "ground_state": {"method": "r²SCAN+U", "program": "dft", "energy_above_hull_meV_per_atom": 40, "magnetic_order": "antiferromagnetic"}, "notes_on_the_results": {"notes": ["The lines at 94, 147 and 279 cm⁻¹ move too unevenly on the two sides to have a single slope. Squeezing and stretching give Grüneisen parameters of 26.43 and 5.75 at 94 cm⁻¹; 2.73 and 0.87 at 147 cm⁻¹; 4.62 and 2.02 at 279 cm⁻¹. Any other figure for such a line is the mean of the two sides', and counts as no value.", "A separate calculation of its harmonic spectrum, by frozen waves, found no imaginary mode at its own wavevectors.", "The remaining notes are on the crystal's structure and ground state.", "Another structure of this formula, one from the Materials Project in space group Cmmm, lies 13 meV per atom below the crystal."]}, "run_times": {"this_property": ["r²SCAN+U relaxation in a fixed cell, 9 runs (24 atoms, 144 k-points, spin-polarised): from 56 s (5 steps) to 1.8 min (9 steps) on 16 vCPUs (AMD EPYC), summing to 11 min.", "r²SCAN+U finite-difference Γ-point phonons with their ground state, 3 runs (24 atoms, 96 k-points, spin-polarised): 15 to 31 min each on 16 vCPUs (AMD EPYC), summing to 60 min.", "Together these used 19 vCPU-hours."]}}